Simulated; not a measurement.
{"formula": "GeV4Se4S4", "space_group": "F-43m", "property": "lattice thermal conductivity", "of": {"temperature_K": 300}, "method": {"name": "harmonic phonons by finite displacements in r²SCAN", "program": "Our DFT code for the forces and phonopy 4.13 for the interpolation, with our own scripts for the force constants and sums", "known_error": "In our tests of r²SCAN, 11 of 136 crystals with a measured structure had an imaginary mode, and in 7 crystals whose lowest mode was at 20i to 73i cm⁻¹, VASP's lay within 9 cm⁻¹ of it."}, "notes": ["Its magnetic state has less symmetry than its space group, as has any distortion that comes with it, which can split modes, and where it makes two kinds of one named point, the softer is listed.", "The electrons are smeared by 0.15 eV, which weakens any anomaly that comes from the Fermi surface.", "The k-points can move a metal's low modes far: in our tests a denser mesh raised one by half in one metal, and made a large imaginary one real in another.", "The remaining notes are on the crystal's structure and ground state.", "Without a U, r²SCAN can turn an insulating sulfide or selenide with moments into a metal, as r²SCAN did GaV₄S₈ in our tests, though most such metals had no gap in HSE06 either.", "r²SCAN can give a metal moments that are too large, or that the real one lacks, and can choose the wrong order."], "caution": "Some of these results are doubtful; see the notes after them.", "values": {"conductivity_W_per_m_K": null}, "structure": {"cell": {"a": 10.05}, "sites": [["Ge", "4a", 0, 0, 0], ["V", "16e", 0.3866, 0.3866, 0.3866], ["Se", "16e", 0.6295, 0.6295, 0.6295], ["S", "16e", 0.1368, 0.1368, 0.1368]], "relaxed_in": "r²SCAN", "starting_structure": "a calculated one from the Open Quantum Materials Database"}, "ground_state": {"method": "r²SCAN", "program": "our DFT code", "energy_above_hull_meV_per_atom": 74, "magnetic_order": "ferromagnetic"}, "notes_on_the_results": {"notes": ["No conductivity was calculated, since the Boltzmann equation needs every phonon to be real.", "The imaginary modes weren't calculated again with more k-points, although too few can make one where the bands are steep.", "There are imaginary modes at 4 of the 4 wavevectors that were calculated. The lowest calculated mode is 140i cm⁻¹ at X. It has 86% of its kinetic energy on V and 13% on Se, and moves the atoms mostly across the wavevector. V moves furthest. So in r²SCAN the crystal would distort at 0 K, but that functional can invent such a mode in a magnetic metal. In our test it gave a stable ferromagnet (hcp Co) a mode of about 250i cm⁻¹ in two codes, where PBEsol has a real one at 266 cm⁻¹.", "The remaining notes are on the crystal's structure and ground state.", "A distortion to a lower symmetry strains the crystal by up to 0.8% and shifts atoms by up to 0.06 Å, which is averaged out in the structure that is given."]}, "run_times": {"this_property": ["Our DFT code, r²SCAN single point (13 atoms, 6×6×6 k-mesh, spin-polarised): 72 s on 4 vCPUs (Intel Xeon).", "Our DFT code, r²SCAN single point, 54 runs (spin-polarised): from 27 s (13 atoms, 6×6×6 k-mesh) to 9.0 min (26 atoms, 108 k-points) on 16 vCPUs, summing to 2.5 h.", "phonopy, phonon spectrum and thermal properties from given force constants (13 atoms): 2 s on 4 vCPUs (AMD EPYC).", "phonopy, phonon density of states from given force constants (13 atoms): 2 s on 4 vCPUs (AMD EPYC).", "Together these used 41 vCPU-hours."]}}